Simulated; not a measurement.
{"formula": "Sm5Si3C", "space_group": "P6_3/mcm", "property": "optical response and colour of a metal", "method": {"name": "r²SCAN", "program": "our DFT code", "known_error": "In our tests on 21 metals, its reflectance near 633 nm missed the measured one by 4 percentage points in the median, but by 19 to 28 in copper, TiN and AuAl₂, and in an earlier test by 38 in VN."}, "notes": ["The spectrum is that of independent particles, without local fields or spin–orbit coupling. The free electrons' damping isn't calculated, but taken as 0.1 eV. The transitions between bands are smeared by 0.1 eV, and their lifetimes, which would smooth peaks and dips, are left out.", "A reflectance is a flat surface's at normal incidence, and the colour is that of its mirror reflection in daylight. They and ε are means over polarisations. The film is free-standing and has that mean ε, and the sunlight is AM1.5G. The sphere is far smaller than the wavelength, and a value for a range is a mean over photon energy. The dip is the lowest clear local minimum from 390 to 750 nm, and its place is only rough.", "The 4f electrons of Sm are held in the core, so every transition from or to them is missing.", "The lowest plasmon is taken as the first energy at which ε₁ rises through zero with an ε₂ under 2, or under 5 if that zero is sharp. The strongest peak of energy loss can lie far higher. Over 8 eV ε₁ often grazes zero, so the plasmon can be many eV wide, and another zero could have counted. Its energy hasn't been tested against measurement.", "The remaining notes are on the crystal's structure and ground state.", "Sm is calculated as trivalent, with its 4f electrons held in the core, so their moment and levels are left out. Its PAW file is pslibrary's, regenerated with an added f projector that was set by agreement with VASP."], "values": {"unscreened_plasma_energy_of_free_electrons_eV": 1.73, "least_unscreened_plasma_energy_over_polarisations_eV": 1.03, "polarisation_of_plasmon_and_onset": "along c", "lowest_plasmon_eV": 14.25, "interband_onset_eV": null, "reflectance_percent": {"450 nm": 44, "550 nm": 45, "633 nm": 44, "650 nm": 43}, "permittivity_at_633_nm": {"ε1": 7.4, "ε2": 16}, "dip_in_reflectance": {"wavelength_nm": 700, "reflectance_percent": 41}, "interband_ε2": {"0.5 eV": 28, "0.75 eV": 26, "1 eV": 30, "1.25 eV": 17, "1.5 eV": 16, "2 eV": 16, "3 eV": 9.5, "5 eV": 10}, "colour_CIELAB": {"L*": 73, "a*": -1, "b*": 2, "C*": 3}, "sunlight_absorbed_by_an_opaque_piece_percent": 54, "daylight_through_a_10_nm_film_percent": 30, "width_of_hyperbolic_range_eV": 0.0, "absorption_of_a_small_sphere_in_water_um2_per_um3": {"400 to 700 nm": 16, "700 to 1350 nm": 6.6}, "mean_interband_ε2_from_800_to_2500_nm": 22}, "structure": {"cell": {"a": 8.644, "c": 6.661}, "sites": [["Sm", "4d", "1/3", "2/3", 0], ["Sm", "6g", 0.2223, 0, 0.25], ["Si", "6g", 0.5883, 0, 0.25], ["C", "2b", 0, 0, 0]], "relaxed_in": "r²SCAN", "starting_structure": "a calculated one from the Materials Project"}, "ground_state": {"method": "r²SCAN", "program": "our DFT code", "energy_above_hull_meV_per_atom": 65, "magnetic_order_without_4f_moments": "none"}, "notes_on_the_results": {"notes": ["The free electrons' plasma energy is 1.73 eV (1.0 across c and 2.6 along c). The plasmon is given for light polarised along c, where the crystal conducts best. That polarisation's ε₁ first rises through zero at 0.66 eV, but with an ε₂ of 18 that is too damped to count as a plasmon. The lowest zero that is sharp, or has little loss, is the plasmon at 14.25 eV.", "Up to 8 eV, the mean ε₂ of the transitions between bands has a local peak of 31 at 0.9 eV. For light polarised along c, the ε₂ of the transitions between bands is already over 1 at 0.3 eV, the lowest energy that is looked at, so no onset is given. A clear window, in which it stays under 1 just above the plasmon, is looked for only where the plasmon lies under 5 eV.", "At 633 nm, depending on the polarisation, it reflects 43% across c and 47% along c, a contrast of 4 points.", "The absorption of a small sphere of it in water has no strong, clear peak between 0.5 and 5 eV, but rises to 48 μm² per μm³ by 5 eV. The sphere's plasmon needs ε₁ near −3.5 and a small ε₂.", "From 2.32 eV to 2.83 eV, ε₁ is negative for one polarisation and positive for another, and that is the widest of several such stretches. But to count as hyperbolic it has to be larger in size than ε₂ in both, and no such range is 0.05 eV wide. Within that stretch it comes nearest at 2.48 eV, where ε is 5.5 + 12i across c and −2.5 + 14i along c."]}, "run_times": {"this_property": ["Our DFT code, r²SCAN single point with independent-particle optics (18 atoms, 175 k-points, 170 empty bands): 31 min on 4 vCPUs (AMD EPYC)."]}}